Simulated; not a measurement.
{"formula": "Cs3UBr2Cl6", "space_group": "C2/m", "property": "band gap", "method": {"name": "HSE06, without phonons or spin–orbit coupling", "program": "dft", "known_error": "We have no test on such magnets, and in our tests on four magnetic dioxides of actinides HSE06 missed the measured gap by 0.3 eV on average."}, "notes": ["The least direct gap is taken within one spin.", "Spin–orbit coupling, which is left out, splits a partly filled f shell, and may change this gap markedly.", "Coordinates of k are in the reciprocal axes of the conventional cell.", "The remaining notes are on the crystal's structure and ground state.", "The ground state's moments on uranium are the spins alone, without the orbital moments that spin–orbit coupling brings. The real moments on uranium, and their order, may be quite different, or they may vanish.", "r²SCAN+U can choose the wrong magnetic order, or give one to a crystal that really has none."], "caution": "The crystal's structure or ground state is in some doubt; see the notes after the results.", "structure": {"cell": {"a": 17.936, "b": 9.565, "c": 5.703, "beta": 89.16}, "sites": [["Cs", "2a", 0, 0, 0], ["Cs", "4f", 0.25, 0.25, 0.5], ["U", "2d", 0, 0.5, 0.5], ["Br", "4i", 0.1974, 0, 0.9747], ["Cl", "4i", 0.3863, 0, 0.2462], ["Cl", "8j", 0.0638, 0.3085, 0.2609]], "relaxed_in": "r²SCAN+U (U = 1 eV on uranium)", "starting_structure": "a calculated one from the Alexandria database"}, "values": {"band_gap_eV": 2.02, "gap_type": "indirect, but nearly direct", "valence_top_at": "Γ", "conduction_bottom_at": "zone-boundary point k = (0, 0, 0.5)", "least_direct_gap_eV": 2.04, "least_direct_gap_at": "zone-boundary point k = (1, 0, 0.5)", "band_gap_with_spin_orbit_eV": null, "sizes_of_the_largest_moments_within_atomic_spheres_μB": {"U": 1.07}}, "ground_state": {"method": "r²SCAN+U", "program": "dft", "energy_above_hull_meV_per_atom": 74, "band_gap_eV": 1.1, "band_gap_with_spin_orbit_eV": 0.8, "magnetic_order": "ferromagnetic", "kind_of_order_is_decided_in_this_method": false}, "notes_on_the_results": {"notes": ["Both edges belong to the majority spin.", "HSE06 with spin–orbit coupling isn't set up here for magnets. The change that the coupling makes in r²SCAN+U would leave a gap of 1.72 eV, but what it does to this partly filled shell there needn't hold in HSE06.", "The remaining notes are on the crystal's structure and ground state.", "The magnetic order is undecided, since the lowest states are too close to rank with confidence."]}, "run_times": {"this_property": ["HSE06 single point with band energies, 2 runs (12 atoms, 18 k-points, bands at 7 k-points, spin-polarised): 6.4 to 6.8 min each on 16 vCPUs (Intel Xeon).", "PBEsol+U single point, 2 runs (12 atoms, 9 k-points, spin-polarised): 25 to 27 s each on 4 vCPUs (Intel Xeon).", "PBEsol+U search for the lowest filling of the orbitals (12 atoms, 9 k-points, spin-polarised, light settings): 2.7 min on 4 vCPUs (Intel Xeon).", "Together these used 3.8 vCPU-hours."]}}